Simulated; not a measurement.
{"formula": "Ca2InOsO6", "space_group": "P2_1/c", "property": "refractive index and optical absorption", "method": {"name": "r²SCAN by independent particles, moved to HSE06's gap, without excitons, local fields, phonons or spin–orbit coupling", "program": "dft", "known_error": "We have no test on magnets, and in our tests on 54 other crystals with direct gaps over 1.2 eV, it missed the refractive index measured below the gap by 3% on average."}, "notes": ["In a magnet one shift for all transitions is crude, and those within an ion's own shell, which colour many such crystals, are missing. If p, d or f levels of Os form a band edge, spin–orbit coupling mixes them, which can brighten a weak or forbidden transition, though not one that parity forbids, and can shrink the spread between polarisations.", "Spin–orbit coupling, which is left out, may change the gap and this spectrum.", "The onsets share the error of HSE06's gap. In our one test on a magnet of a 4d or 5d metal HSE06's gap was about 2 eV wider than the measured one, and in 44 magnetic insulators of 3d metals it missed by 0.7 eV on average.", "The remaining notes are on the crystal's structure and ground state.", "With spin–orbit coupling a gap in r²SCAN is usually too narrow, so it needn't be nearer the real one than the gap without.", "The magnetic orders were compared without spin–orbit coupling, which is strong on Os, and can change which is lowest.", "r²SCAN can choose the wrong magnetic order, or give one to a crystal that really has none."], "caution": "The crystal's structure or ground state is in some doubt; see the notes after the results.", "values": {"refractive_index_at_long_wavelengths": 2.17, "electronic_permittivity": 4.71, "refractive_index_at_589_nm": 2.28, "refractive_index_at_589_nm_by_polarisation": {"at 61° from c": 2.25, "at 31° from c": 2.26, "at 18° from b": 2.34}, "birefringence_at_long_wavelengths": 0.051, "birefringence_at_589_nm": 0.086, "abbe_number": null, "onset_of_direct_absorption_at_1_per_μm_eV": 2.69, "onset_above_band_gap_eV": 0.33, "onset_of_direct_absorption_at_10_per_μm_eV": 2.96, "direct_absorption_at_589_nm_per_μm": 0, "efficiency_of_an_ideal_solar_cell_0.5_μm_thick_by_direct_absorption_percent": 7.7}, "structure": {"cell": {"a": 5.476, "b": 5.691, "c": 9.564, "beta": 124.81}, "sites": [["Ca", "4e", 0.2646, 0.0584, 0.7487], ["In", "2a", 0, 0, 0], ["Os", "2d", 0.5, 0, 0.5], ["O", "4e", 0.1559, 0.0402, 0.2623], ["O", "4e", 0.2607, 0.6887, 0.0523], ["O", "4e", 0.376, 0.2128, 0.0588]], "relaxed_in": "r²SCAN", "starting_structure": "a calculated one from the Materials Project"}, "ground_state": {"method": "r²SCAN", "program": "dft", "energy_above_hull_meV_per_atom": 0, "magnetic_order": "antiferromagnetic"}, "notes_on_the_results": {"notes": ["Every transition is moved up by 1.19 eV, which makes the least direct gap 2.42 eV, as in HSE06. The band gap in HSE06 is 2.36 eV, and without phonons nothing is absorbed between the two.", "The transition across r²SCAN's least direct gap is forbidden or nearly so: its Kane energy 2|p|²/m is under 0.01 eV. The first transition at that point whose mean Kane energy is 1 eV or more lies 2.24 eV higher.", "Some polarisation reaches 1 per μm at 2.65 eV, and at 2.80 eV all of them do, a spread of 0.15 eV. The first polarisation lies at 13° from b and the last at 22° from c, 84° apart.", "Up to 9 eV, the mean ε₂, smoothed, has peaks of 2.5 at 3.1 eV, 6.4 at 4.9 eV and 4.8 at 8.5 eV.", "The mean index rises by 0.1473 from 656 to 486 nm, for an Abbe number of 8.7, which doesn't count, since the crystal absorbs at or near those wavelengths.", "Sunlight (AM1.5G) offers 8.0 mA/cm² above the band gap of 2.36 eV, of which a film 500 nm thick on a mirror, with no reflection at its front, absorbs 4.1 by direct transitions. With only the radiative loss of a perfect absorber with that gap, a film's efficiency would be 7.7%.", "The remaining notes are on the crystal's structure and ground state.", "The ground state's band edges weren't searched for again with spin–orbit coupling, so its gap with that may be too wide.", "Without a U, the gap in r²SCAN of a compound with moments on an open d shell can be several times too narrow."]}, "run_times": {"this_property": ["HSE06 single point (40 atoms, 16 k-points, spin-polarised): 57 s on 32 vCPUs (Intel Xeon).", "r²SCAN single point with independent-particle optics, 2 runs (40 atoms, 96 k-points, spin-polarised): 94 s (1 k-point for the optics, 110 empty bands) and 1.8 h (170 empty bands) on 16 vCPUs (AMD EPYC).", "Together these used 29 vCPU-hours."]}}